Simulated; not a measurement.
{"reaction": "Mg(nacnac)2 → Mg(nacnac) + nacnac", "what": "Loss of nacnac from bis(N,N'-dimethyl-2,4-pentanediiminato)magnesium as a radical, in the gas", "ligands": {"nacnac": "N,N'-dimethyl-2,4-pentanediiminato"}, "about": "Each species is calculated as one uncharged molecule in vacuum, in its lowest form found, whatever its form in a real solid, liquid or vapour. Molecules are chosen to fill series, and some have never been made.", "series": ["Loss of nacnac from M(nacnac)2 as a radical, in the gas", "Loss of X from MgX2 as a radical, in the gas"], "method": {"program": "The DFT code, in Gaussian basis sets, with all electrons and scalar relativity (X2C).", "structures": "Shapes, conformers and spins were searched with the learned potential OrbMol-v2. The lowest few of each spin were then relaxed in PBE0-D3(BJ), which also gave the harmonic vibrations. That used x2c-TZVPPall on C and H, and the energies' basis on other atoms.", "energies": "Single points on those structures, each with a search for lower electronic states, in x2c-TZVPPall (quadruple zeta from K on) with added diffuse functions, and with no counterpoise correction. Open shells are unrestricted, and so is a singlet where that lowers it. Each species has the spin that is lowest in ωB97M-V, which is the main method. ωB97M(2) is a double hybrid.", "thermal_terms": "An ideal gas at 1 bar, of rigid rotors with PBE0-D3(BJ)'s unscaled harmonic vibrations. The entropy of modes under about 100 cm⁻¹ is damped by Grimme's formula. Only one conformer counts, so entropies and free energies of floppy molecules are rough. All the methods share these terms, and the spin–orbit shift.", "charges_and_bond_orders": "Intrinsic charges and spin populations come from the DFT code's own form of intrinsic atomic orbitals, and bond orders are Wiberg–Mayer indices in similar orbitals.", "spin_orbit_coupling": "Only degenerate radicals' first-order lowering is counted, from their PBE0 orbitals, or for a free atom from the DFT code's built-in PBE atom."}, "check_against_measurements": "This reaction counts as unchecked, as the check had too few cases like it. On 36 measured main-group bond enthalpies (nearly all to H, halogens or alkyls, and none of them to Ga or In), ωB97M-V is off by a mean of 10 kJ/mol (3.1%), and passes the marks that were set beforehand.", "check_of_the_search": "Of 139 random reactions that were searched again, with 2.5 times the effort and other random starts, 0 of 263 species and 2 of 32 saddles came out over 4 kJ/mol lower. The largest fall in a barrier was 41 kJ/mol (13%). The reaction enthalpies moved by a mean of 0.1 kJ/mol (0.04%). That leaves out 1 whose repeat hadn't ended.", "products_less_reactants": {"enthalpy_at_298_K_kJ_per_mol": {"ωB97M-V": 472.5, "PBE0-D3(BJ)": 447.9, "r²SCAN-D4": 444.6, "ωB97M(2)": 459.0}, "agreement": "The 4 values agree on its sign. They span 28 kJ/mol, or 6% of ωB97M-V's.", "its_parts_kJ_per_mol": {"ωB97M-V electronic energy": 483.7, "spin–orbit shift": 0.0, "PBE0-D3(BJ) zero-point energy": -11.7, "heating to 298 K": 0.6}, "PBE0-D3(BJ)_entropy_at_298_K_J_per_mol_K": 219, "ωB97M-V_Gibbs_energy_at_1_bar_kJ_per_mol": {"298 K": 407, "500 K": 361, "700 K": 315}, "D3(BJ)_dispersion's_part_of_PBE0's_value_kJ_per_mol": 26.0}, "the_broken_bond_in_PBE0-D3(BJ)": {"ligand": "nacnac", "binds": "by 2 of its 2 possible donor atoms", "distances_Å": {"Mg–N": [2.027, 2.027]}, "sum_of_those_bonds'_orders": 0.37, "ligand's_intrinsic_charge_e": -0.79, "ligand's_Bader_charge_e": -0.86, "electronic_energy_to_part_the_unrelaxed_fragments_kJ_per_mol": 498, "their_relaxation_afterwards_kJ_per_mol": {"the rest": 0, "the ligand": -40}}, "ceilings_on_the_rate": {"method": "A rough ceiling, as no path was searched: the equilibrium constant, times the rate at which the two products would rejoin if every collision of hard spheres 5 Å across did so, and at most kT/h. A barrier to rejoining, a change of spin or the need to line up makes the real rate lower, perhaps by powers of ten. It's the forward rate alone, in the high-pressure limit, so a small molecule at a reactor's pressure can be far slower, and a surface far faster. The rates aren't checked against measurements, and an error of 10 kJ/mol changes one 8-fold at 300 °C. The methods share their entropies, whose error can be tenfold too, and isn't in the spread.", "200 °C": {"log10_of_the_rate_per_s": {"ωB97M-V": -30.8, "PBE0-D3(BJ)": -28.1, "r²SCAN-D4": -27.8, "ωB97M(2)": -29.3}, "spread_across_methods_in_powers_of_ten": 3.1, "in_ωB97M-V": {"set_by": "the products' parting", "ΔH_kJ_per_mol": 471, "log10_of_the_prefactor_of_exp(−ΔH/RT)_per_s": 21.2}}, "300 °C": {"log10_of_the_rate_per_s": {"ωB97M-V": -21.7, "PBE0-D3(BJ)": -19.5, "r²SCAN-D4": -19.2, "ωB97M(2)": -20.5}, "spread_across_methods_in_powers_of_ten": 2.5, "in_ωB97M-V": {"set_by": "the products' parting", "ΔH_kJ_per_mol": 470, "log10_of_the_prefactor_of_exp(−ΔH/RT)_per_s": 21.1}}, "400 °C": {"log10_of_the_rate_per_s": {"ωB97M-V": -15.3, "PBE0-D3(BJ)": -13.4, "r²SCAN-D4": -13.1, "ωB97M(2)": -14.3}, "spread_across_methods_in_powers_of_ten": 2.2, "in_ωB97M-V": {"set_by": "the products' parting", "ΔH_kJ_per_mol": 469, "log10_of_the_prefactor_of_exp(−ΔH/RT)_per_s": 21.1}}}, "species": [{"species": "Mg(nacnac)2", "name": "bis(N,N'-dimethyl-2,4-pentanediiminato)magnesium", "formula": "C14H26MgN4", "spin": "singlet", "starts_relaxed": {"by the learned potential": 32, "by DFT, until clearly higher": 1}, "in_PBE0-D3(BJ)": {"bonds_to_the_centre": [{"ligand": "nacnac", "count": 2, "binds": "by 2 of its 2 possible donor atoms", "distances_Å": {"Mg–N": [2.027, 2.027]}, "sum_of_those_bonds'_orders": 0.37, "ligand's_intrinsic_charge_e": -0.79}], "angles_degrees": {"N–Mg–N": [94, 118]}, "centre's_charge_e": {"intrinsic": 1.59, "Bader": 1.71}, "dipole_moment_D": 0.0, "highest_filled_level_eV": -5.1, "orbital_gap_eV": 4.64, "zero_point_energy_kJ_per_mol": 1017.4, "entropy_at_298_K_J_per_mol_K": 654, "strongest_harmonic_infrared_bands_[cm⁻¹,km/mol]": [[1429, 467], [1551, 1096], [1581, 565], [1622, 691], [2997, 336]], "atoms_Å": "Mg 0.000 0.000 0.000; C -3.086 3.094 0.112; C -2.256 1.881 0.432; N -1.207 1.598 -0.316; C -0.885 2.467 -1.426; C -2.674 1.119 1.536; C -2.118 -0.051 2.080; C -2.820 -0.622 3.281; N -1.046 -0.657 1.608; C -0.576 -1.858 2.263; H -2.479 4.002 0.151; H -3.492 3.030 -0.901; H -3.914 3.201 0.809; H -1.685 2.517 -2.174; H -0.665 3.495 -1.113; H 0.005 2.088 -1.933; H -3.554 1.488 2.043; H -3.157 -1.643 3.086; H -3.683 -0.021 3.557; H -2.145 -0.673 4.139; H -0.295 -1.690 3.310; H 0.314 -2.224 1.746; H -1.314 -2.668 2.249; C 4.364 0.109 -0.218; C 2.921 -0.216 -0.487; N 1.982 0.346 0.250; C 2.371 1.261 1.300; C 2.674 -1.120 -1.534; C 1.454 -1.616 -2.022; C 1.543 -2.583 -3.170; N 0.270 -1.289 -1.541; C -0.912 -1.873 -2.136; H 5.023 -0.424 -0.899; H 4.548 1.181 -0.326; H 4.638 -0.155 0.807; H 3.003 0.791 2.062; H 1.477 1.629 1.805; H 2.912 2.137 0.922; H 3.555 -1.489 -2.039; H 2.576 -2.759 -3.459; H 0.999 -2.205 -4.040; H 1.088 -3.542 -2.908; H -1.024 -1.620 -3.197; H -0.934 -2.966 -2.057; H -1.797 -1.495 -1.620"}}, {"species": "Mg(nacnac)", "name": "(N,N'-dimethyl-2,4-pentanediiminato)magnesium", "formula": "C7H13MgN2", "spin": "doublet", "⟨S²⟩_in_ωB97M-V": 0.75, "starts_relaxed": {"by the learned potential": 24, "by DFT, until clearly higher": 1}, "in_PBE0-D3(BJ)": {"bonds_to_the_centre": [{"ligand": "nacnac", "count": 1, "binds": "by 2 of its 2 possible donor atoms", "distances_Å": {"Mg–N": [2.026, 2.027]}, "sum_of_those_bonds'_orders": 0.36, "ligand's_intrinsic_charge_e": -0.9}], "angles_degrees": {"N–Mg–N": [95]}, "centre's_charge_e": {"intrinsic": 0.89, "Bader": 0.91}, "centre's_intrinsic_spin_population": 0.85, "dipole_moment_D": 2.19, "highest_filled_level_eV": -3.99, "orbital_gap_eV": 2.83, "zero_point_energy_kJ_per_mol": 509.2, "entropy_at_298_K_J_per_mol_K": 437, "strongest_harmonic_infrared_bands_[cm⁻¹,km/mol]": [[1423, 200], [1536, 358], [1584, 268], [1617, 325], [3005, 156]], "atoms_Å": "Mg 0.000 0.000 0.000; C 1.877 2.590 -2.973; C 1.657 1.634 -1.834; N 0.424 1.278 -1.515; C -0.674 1.828 -2.283; C 2.812 1.180 -1.179; C 2.946 0.298 -0.097; C 4.352 0.025 0.362; N 1.936 -0.289 0.524; C 2.228 -1.179 1.629; H 1.366 3.538 -2.789; H 1.468 2.187 -3.903; H 2.935 2.792 -3.120; H -0.625 1.559 -3.344; H -0.728 2.921 -2.221; H -1.616 1.435 -1.893; H 3.741 1.569 -1.569; H 5.075 0.573 -0.237; H 4.583 -1.041 0.295; H 4.482 0.310 1.409; H 2.743 -0.674 2.454; H 2.843 -2.035 1.331; H 1.291 -1.576 2.026"}}, {"species": "nacnac", "name": "the neutral radical of the N,N'-dimethyl-2,4-pentanediiminato ligand", "formula": "C7H13N2", "smiles": "C[N]C(C)=CC(C)=NC", "spin": "doublet", "⟨S²⟩_in_ωB97M-V": 0.799}], "run_times": ["search over shapes, conformers and spins, with the learned potential OrbMol-v2, 3 runs (22 to 45 atoms): 61 to 185 s each on 4 vCPUs (AMD EPYC, Intel Xeon).", "PBE0-D3(BJ) relaxations and vibrations, in the DFT code (45 atoms): 683 s on 16 vCPUs (AMD EPYC).", "single points in four functionals, with PBE0's charges and bond orders, in the DFT code (45 atoms): 443 s on 16 vCPUs (AMD EPYC).", "PBE0-D3(BJ) relaxations and vibrations, in the DFT code, 2 runs (22 to 23 atoms): 94 to 348 s each on 8 vCPUs (AMD EPYC).", "single points in four functionals, with PBE0's charges and bond orders, in the DFT code, 2 runs (22 to 23 atoms): 58 to 155 s each on 8 vCPUs (AMD EPYC).", "PBE0-D3(BJ) single points of the two unrelaxed fragments, in the DFT code (23 atoms): 11 s on 16 vCPUs (AMD EPYC)."]}